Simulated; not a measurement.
{"formula": "Sc3MgGa2", "space_group": "P4/mmm", "property": "Bader charges", "method": {"name": "r²SCAN, with Bader's analysis of the density", "program": "our DFT code", "known_error": "In our tests on over 100 crystals, our DFT code's and VASP's mean charges of an element differed by 0.01 e in the median, and by about 0.3 e at most, in perchlorates, where our DFT code's match a calculation with all the electrons."}, "notes": ["Sites are numbered by element in the order of the structure's list, and are given only where an element's atoms differ by 0.05 e or more.", "A Bader charge is not an oxidation state: in a salt it's usually smaller, and in an alloy it also counts how the atoms share the space.", "Our own script averages the atoms' charges, and gives any maximum of the density on a bond between two like atoms of a non-metal or metalloid to those atoms.", "Electrons between the atoms, as in an electride, count as an atom's unless the density has a maximum there."], "caution": "Some of these results are doubtful; see the notes after them.", "structure": {"cell": {"a": 3.424, "c": 10.213}, "sites": [["Sc", "1a", 0, 0, 0], ["Sc", "2g", 0, 0, 0.3163], ["Mg", "1d", 0.5, 0.5, 0.5], ["Ga", "2h", 0.5, 0.5, 0.1633]], "relaxed_in": "r²SCAN", "starting_structure": "a calculated one from the Alexandria database"}, "values": {"mean_charges_e": {"Sc": 1.26, "Mg": null, "Ga": -1.72}, "charges_of_unlike_sites_e": {"Sc1": 1.38, "Sc2": 1.2}, "mean_basin_volumes_Å3": {"Sc": 13.8, "Mg": 13.9, "Ga": 28.4}, "electrons_outside_the_atoms_per_formula_unit": null}, "ground_state": {"method": "r²SCAN", "program": "our DFT code", "energy_above_hull_meV_per_atom": 84, "magnetic_order": "none"}, "notes_on_the_results": {"notes": ["The density has maxima away from the nuclei, whose 0.94 electrons per formula unit belong to no atom.", "Some are so faint that a small change of the density could remove them. Mg has +0.60 e with them and about −0.35 without, so its charge is not settled.", "The basins leave out 7% of the cell, where the density is under 0.001 electrons per bohr³ or belongs to no atom."]}, "run_times": {"this_property": ["Our DFT code, r²SCAN single point with Bader charges (6 atoms, 726 k-points, spin-polarised): 86 s on 4 vCPUs (Intel Xeon)."]}}